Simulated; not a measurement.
{"formula": "Cr3Rh4Ge", "space_group": "I4/mmm", "property": "magnetic moments under pressure", "method": {"name": "r²SCAN, from cells of slightly less and more volume with the shape and atoms relaxed, at 0 K", "program": "dft", "known_error": "In our tests of r²SCAN on three strongly magnetic metals, the net moment's fall with pressure was within 12% of the measured one in two of them, but three times too small in YFe₂, and in 29 crystals whose d ln m/d ln V was 1 or more, another meta-GGA found no magnetic order in half, and typically differed by a factor of two in the rest."}, "notes": ["r²SCAN can give V, Cr or Mn moments that are too large, or that the real metal lacks, and may then make it far too soft. In one test, on ten metals in which a third or more of the atoms were of those elements and had at least 1 μB, three bulk moduli were 24 to 43% below the measured ones, and the rest within 18%.", "The remaining notes are on the crystal's structure and ground state.", "r²SCAN puts the magnetic metals Cr, Fe and Co too low in energy beside many of their compounds, so one that has been made can seem unstable, most of all where that element is among its competing phases.", "r²SCAN can give a metal moments that are too large, or that the real one lacks, and can choose the wrong order.", "r²SCAN's large moments on Cr made several metals' volumes over 5% too large in our tests."], "values": {"log_moment_slope_with_log_volume": 1.04, "hydrostatic_bulk_modulus_GPa": 197}, "structure": {"cell": {"a": 3.917, "c": 14.227}, "sites": [["Cr", "2a", 0, 0, 0], ["Cr", "4e", 0, 0, 0.2512], ["Rh", "8g", 0, 0.5, 0.1218], ["Ge", "2b", 0, 0, 0.5]], "relaxed_in": "r²SCAN", "starting_structure": "a calculated one from the Alexandria database"}, "ground_state": {"method": "r²SCAN", "program": "dft", "energy_above_hull_meV_per_atom": 7, "magnetic_order": "antiferromagnetic"}, "notes_on_the_results": {"notes": ["With 2% less and more volume (steps of 0.02 in ln V), and the shape and atoms relaxed, in the same magnetic order, the pressure changes by +4.14 and −3.74 GPa, which is a bulk modulus of 197 GPa. Each 1% of volume changes a by 0.37% and c by 0.27%.", "The integral of the spin density's size, which is 1.29 μB per atom, changes by −2.09% when squeezed and by +2.06% when stretched, so d ln m/d ln V is 1.04."]}, "run_times": {"this_property": ["r²SCAN relaxation in a fixed cell, 7 runs (16 atoms, 392 k-points, spin-polarised): from 16 s (1 step) to 93 s (3 steps) on 16 vCPUs, summing to 4.2 min."]}}